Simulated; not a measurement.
{"formula": "BaSnS2", "space_group": "P2_1/c", "property": "Bader charges", "method": {"name": "r²SCAN+rVV10, with Bader's analysis of the density", "program": "our DFT code", "known_error": "In our tests on over 100 crystals, our DFT code's and VASP's mean charges of an element differed by 0.01 e in the median, and by about 0.3 e at most, in perchlorates, where our DFT code's match a calculation with all the electrons."}, "notes": ["Sites are numbered by element in the order of the structure's list, and are given only where an element's atoms differ by 0.05 e or more.", "A Bader charge is not an oxidation state: in a salt it's usually smaller, and in an alloy it also counts how the atoms share the space.", "Our own script averages the atoms' charges, and gives any maximum of the density on a bond between two like atoms of a non-metal or metalloid to those atoms.", "The values leave out spin–orbit coupling.", "The remaining notes are on the crystal's structure and ground state.", "The gap in r²SCAN+rVV10 is typically 20 to 30% too narrow, by our tests."], "values": {"mean_charges_e": {"Ba": 1.48, "Sn": 0.91, "S": -1.2}, "charges_of_unlike_sites_e": {"S1": -1.26, "S2": -1.13}, "mean_basin_volumes_Å3": {"Ba": 26.8, "Sn": 26.7, "S": 30.9}}, "structure": {"cell": {"a": 6.102, "b": 12.155, "c": 6.262, "beta": 97.26}, "sites": [["Ba", "4e", 0.063, 0.1188, 0.2594], ["Sn", "4e", 0.4527, 0.6317, 0.6979], ["S", "4e", 0.1311, 0.125, 0.7669], ["S", "4e", 0.4221, 0.6605, 0.1061]], "relaxed_in": "r²SCAN+rVV10", "starting_structure": "a measured one from the Crystallography Open Database"}, "ground_state": {"method": "r²SCAN+rVV10", "program": "our DFT code", "energy_above_hull_meV_per_atom": 0, "magnetic_order": "none"}, "run_times": {"this_property": ["Our DFT code, r²SCAN+rVV10 single point with Bader charges (16 atoms, 84 k-points): 15 s on 16 vCPUs (AMD EPYC)."]}}